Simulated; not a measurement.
{"formula": "NHS2O4Cl2", "space_group": "P2_1/c", "property": "orbital make-up of the electronic states", "method": {"name": "r²SCAN+rVV10, with Löwdin's projections of the states", "program": "our DFT code", "known_error": "In our tests on 61 crystals, our DFT code and VASP agreed within 0.05 eV on a centre and 1 point on a share nine times in ten, but another choice of orbitals often changes a share by 10 to 60% of itself, and typically moves a centre by 0.1 eV, or by 0.3 for an early metal's d and 0.7 for a metal's p."}, "notes": ["Our DFT code projects the states on free atoms' orbitals, made orthogonal by Löwdin's method, and our own script averages over energy, so counts and shares are approximate.", "A shell's centre is the mean energy of the middle 80% of its filled states, over all its element's atoms, and its marks are the means around their 10% and 90% points. Its count includes its share of the bonds, so a formally empty shell has one too.", "Energies are from the valence-band top, and states are counted down to −12 eV. A shell may have gaps between its marks, so its centre is a mean and needn't be a level. Weight in a distant band can pull a mark far out, and the centre too.", "The shares of the highest filled and the lowest empty state are means over any states that are degenerate with them. Those within 0.3 eV can differ, since a flatter band nearby can outweigh that state.", "The rest of the states lies in shells that aren't named, such as most elements' outer s, or in no orbital, as between the atoms.", "The remaining notes are on the crystal's structure and ground state.", "In a crystal of molecules, the gap in r²SCAN+rVV10 was typically 35 to 45% narrower than by G₀W₀ in our tests."], "caution": "Some of these results are doubtful; see the notes after them.", "structure": {"cell": {"a": 7.618, "b": 9.761, "c": 9.172, "beta": 110.3}, "sites": [["N", "4e", 0.1175, 0.2406, 0.2536], ["H", "4e", 0.1391, 0.2211, 0.3687], ["S", "4e", 0.0848, 0.6881, 0.3733], ["S", "4e", 0.3061, 0.2231, 0.7134], ["Cl", "4e", 0.24, 0.6394, 0.9072], ["Cl", "4e", 0.4045, 0.093, 0.1808], ["O", "4e", 0.0578, 0.6581, 0.5159], ["O", "4e", 0.1598, 0.5925, 0.294], ["O", "4e", 0.2519, 0.152, 0.5683], ["O", "4e", 0.4359, 0.1662, 0.8513]], "relaxed_in": "r²SCAN+rVV10", "starting_structure": "a measured one from the Crystallography Open Database"}, "values": {"filled_shells": {"N 2p": {"electrons_per_atom": 4.2, "centre_eV": -4.77, "lower_mark_eV": -10.5, "upper_mark_eV": -0.2}, "H 1s": {"electrons_per_atom": 0.5, "centre_eV": -8.04, "lower_mark_eV": -9.3, "upper_mark_eV": -3.7}, "S 3p": {"electrons_per_atom": 1.5, "centre_eV": -6.42, "lower_mark_eV": -9.9, "upper_mark_eV": -3.6}, "Cl 3p": {"electrons_per_atom": 5.1, "centre_eV": -1.48, "lower_mark_eV": -5.2, "upper_mark_eV": -0.2}, "O 2p": {"electrons_per_atom": 4.7, "centre_eV": -2.68, "lower_mark_eV": -6.1, "upper_mark_eV": -0.7}}, "shares_within_0.3_eV_of_the_valence_band_top_percent": {"Cl 3p": 52, "O 2p": 25, "N 2p": 22, "the rest": 1}, "shares_within_0.3_eV_of_the_conduction_band_bottom_percent": {"Cl 3p": 33, "S 3p": 18, "O 2p": 14, "N 2p": 2, "the rest": 33}, "shares_of_the_highest_filled_state_percent": {"Cl 3p": 47, "N 2p": 31, "O 2p": 21, "the rest": 1}, "shares_of_the_lowest_empty_state_percent": {"Cl 3p": 32, "S 3p": 14, "O 2p": 13, "N 2p": 2, "H 1s": 1, "the rest": 38}}, "ground_state": {"method": "r²SCAN+rVV10", "program": "our DFT code", "energy_above_hull_meV_per_atom": 94, "magnetic_order": "none"}, "notes_on_the_results": {"notes": ["What a shell has below the lowest energy that is counted, as in the 2s bands of N, O and F, is left out, so its count can be short. That limit may run through a band here, so the marks and centres of N 2p may depend on it."]}, "run_times": {"this_property": ["Our DFT code, r²SCAN+rVV10 single point with density of states (40 atoms, 36 k-points, 336-point k-mesh for the density of states): 3.1 min on 16 vCPUs (Intel Xeon)."]}}